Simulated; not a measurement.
{"formula": "B6P", "space_group": "R-3m", "property": "sound speeds, the Debye temperature, and rough estimates of the thermal conductivity", "method": {"name": "Christoffel's equation for sound, starting from the crystal as relaxed in revPBE+D3", "program": "dft", "run_in": "revPBE+D3", "by_quantity": ["Debye temperature, longitudinal speed of sound, transverse speed of sound: revPBE+D3, from the elastic constants"], "in_general": "The elastic constants, from strained cells in the ground state's own method, give the speeds and the Debye temperature. Cahill's model gives the conductivity of a glass, and Slack's formula a rough one for the crystal, with no scattering calculated and the anharmonicity guessed from Poisson's ratio. In our test on 51 measured crystals, with r²SCAN's elastic constants, Slack's was typically off by a factor of 2.6, either way. The ground state's own program gives the stresses. Our own scripts fit the elastic constants to them, and apply the published formulas."}, "values": {"longitudinal_sound_speed_of_a_polycrystal_in_km/s": 13.32, "shear_sound_speed_of_a_polycrystal_in_km/s": 8.62, "Debye_mean_of_the_sound_speeds_in_km/s": 9.45, "highest_sound_speed_in_any_direction_in_km/s": 13.66, "lowest_sound_speed_in_any_direction_in_km/s": 8.36, "acoustic_impedance_of_a_polycrystal_in_MRayl": 35.6, "Debye_temperature_from_the_elastic_constants_in_K": 1379, "least_lattice_thermal_conductivity_at_300_K_by_Cahill's_model_in_W/(m_K)": 1.81, "lattice_thermal_conductivity_at_300_K_by_Slack's_formula_in_W/(m_K)": 120.9}, "structure": {"cell": {"a": 5.938, "c": 11.703}, "sites": [["B", "18h", 0.1043, 0.8957, 0.3819], ["B", "18h", 0.1558, 0.8442, 0.5284], ["P", "6c", 0, 0, 0.0951]], "relaxed_in": "revPBE+D3", "starting_structure": "a calculated one from the Materials Project"}, "notes_on_the_results": {"notes": ["Sound, from the elastic constants by the DFT code's revPBE+D3: in a polycrystal 13.32 km/s lengthwise and 8.62 in shear, from a bulk modulus of 210 GPa, a shear modulus of 198 GPa and a density of 2.67 g/cm³. Its acoustic impedance is 35.6 MRayl.", "The three waves' speeds in km/s are 13.59, 8.86 and 8.54 along a; 12.44, 8.78 and 8.78 along c. Over all directions they range from 8.36 to 13.66.", "Debye temperature: 1379 K, from a mean speed of 9.45 km/s, which is over the single crystal's directions and weights the slowest waves most.", "Cahill's model gives 1.81 W/(m K) at 300 K for the conductivity that its lattice would have as a glass, which is roughly the least that it could have.", "Slack's formula gives 120 W/(m K) at 300 K, for 14 atoms in the primitive cell and a Grüneisen parameter of 1.08, which is only guessed from Poisson's ratio, 0.14. No scattering of phonons was calculated."]}, "run_times": {"this_calculation": ["revPBE+D3 relaxation in a fixed cell for the elastic constants, 4 runs (14 atoms, 175 k-points): from 4 s (4 steps) to 5 s (5 steps) on 16 vCPUs (AMD EPYC), summing to 17 s."]}}